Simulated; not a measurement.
{"formula": "PbZrO3", "space_group": "Imma", "property": "refractive index and optical absorption", "method": {"name": "r²SCAN with spin–orbit coupling, by independent particles, with the shift that would give HSE06's gap without the coupling, and without excitons, local fields or phonons", "program": "dft", "known_error": "In our tests it missed 15 measured gaps of compounds of Tl, Pb or Bi by 0.4 eV on average, mostly too low, and eight refractive indices were 4% too high."}, "notes": ["Each transition is smeared by 0.1 eV, which limits how well an onset is placed.", "The remaining notes are on the crystal's structure and ground state.", "The gap in r²SCAN is typically 20 to 30% too narrow, by our tests.", "With spin–orbit coupling a gap in r²SCAN is usually too narrow, so it needn't be nearer the real one than the gap without."], "caution": "The crystal's structure or ground state is in some doubt; see the notes after the results.", "values": {"refractive_index_at_long_wavelengths": 2.41, "electronic_permittivity": 5.83, "refractive_index_at_589_nm": 2.53, "refractive_index_at_589_nm_by_polarisation": {"along a": 2.5, "along b": 2.54, "along c": 2.53}, "birefringence_at_long_wavelengths": 0.025, "birefringence_at_589_nm": 0.039, "abbe_number": 16, "onset_of_direct_absorption_at_1_per_μm_eV": 3.04, "onset_above_band_gap_eV": 0.23, "onset_of_direct_absorption_at_10_per_μm_eV": 4.02, "direct_absorption_at_589_nm_per_μm": 0, "efficiency_of_an_ideal_solar_cell_0.5_μm_thick_by_direct_absorption_percent": 3.7}, "measured": ["Measured on PbZrO3 (Pbam): electronic permittivity 4.8.", "Measured on PbZrO3 (Pbam): refractive index 2.18 (at 589 nm, middle principal value).", "Measured on PbZrO3 (Pbam): refractive index 2.16 (at 589 nm, least principal value).", "Measured on PbZrO3 (Pbam): refractive index 2.2 (at 589 nm, greatest principal value)."], "structure": {"cell": {"a": 5.857, "b": 8.196, "c": 5.897}, "sites": [["Pb", "4e", 0, 0.25, 0.481], ["Zr", "4a", 0, 0, 0], ["O", "4e", 0, 0.25, 0.9249], ["O", "8g", 0.25, 0.0455, 0.25]], "relaxed_in": "r²SCAN", "starting_structure": "a calculated one from the Open Quantum Materials Database"}, "ground_state": {"method": "r²SCAN", "program": "dft", "energy_above_hull_meV_per_atom": 47, "magnetic_order": "none"}, "notes_on_the_results": {"notes": ["Every transition is moved up by 0.59 eV, which without the coupling would make the least direct gap 3.29 eV, as in HSE06. The coupling narrows r²SCAN's least direct gap by 0.31 eV, to 2.38 eV, which the shift makes 2.97 eV. It narrows r²SCAN's band gap by 0.32 eV, and the same change turns the 3.13 eV in HSE06 into 2.82 eV.", "Some polarisation reaches 1 per μm at 2.97 eV, and at 3.71 eV all of them do, a spread of 0.74 eV. By axis, it is first reached at 3.71 eV along a, 2.97 eV along b and 3.62 eV along c.", "Up to 10 eV, the mean ε₂, smoothed, has peaks of 9.7 at 5.7 eV and 8.8 at 7.2 eV.", "Sunlight (AM1.5G) offers 3.0 mA/cm² above the band gap of 2.82 eV, of which a film 500 nm thick on a mirror, with no reflection at its front, absorbs 1.6 by direct transitions. With only the radiative loss of a perfect absorber with that gap, a film's efficiency would be 3.7%.", "Without the coupling, by the same functional and shift, absorption would reach 1 per μm at 3.37 eV, which is 0.24 eV above its band gap of 3.13 eV; the spread between polarisations would be 0.87 eV; the index at 589 nm would be 2.46; the Abbe number would be 20.0; a film's efficiency would be 1.7%.", "The remaining notes are on the crystal's structure and ground state.", "Another structure of this formula, a measured one (COD 2003071) in space group Pbam, lies 13 meV per atom below the crystal."]}, "run_times": {"this_property": ["r²SCAN single point (10 atoms, 4×4×4 k-mesh): 4 s on 4 vCPUs (AMD EPYC).", "HSE06 single point with band energies (10 atoms, 4×4×4 k-mesh, bands at 1 k-point): 12 s on 16 vCPUs (AMD EPYC).", "r²SCAN+SOC single point with band energies (10 atoms, 4×4×4 k-mesh, with a search for the band edges over many further k-points): 7 s on 16 vCPUs (AMD EPYC).", "r²SCAN+SOC single point with independent-particle optics (10 atoms, 5×5×5 k-mesh, 20×20×20 k-mesh for the optics, 82 empty bands): 14 min on 32 vCPUs (AMD EPYC).", "r²SCAN single point with independent-particle optics (10 atoms, 5×5×5 k-mesh, 20×20×20 k-mesh for the optics, 41 empty bands): 1.9 min on 16 vCPUs (AMD EPYC).", "r²SCAN single point with independent-particle optics (10 atoms, 5×5×5 k-mesh, 41 empty bands): 76 s on 4 vCPUs (AMD EPYC).", "Together these used 8.3 vCPU-hours."]}}